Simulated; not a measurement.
{"formula": "Hf2Te", "space_group": "C2/m", "property": "lattice thermal conductivity", "of": {"temperature_K": 300}, "method": {"name": "the phonons' Boltzmann equation with three-phonon, four-phonon and isotope scattering but none by electrons, and wave-like tunnelling between branches, on forces from r²SCAN", "program": "The DFT code, phono3py 4.13 and FourPhonon 1.3, with our own scripts for the force constants", "known_error": "In our test on six metals, against the lattice's part in published calculations that have the electrons' scattering, three came within 15% and three were about 2 to 4 times too high, and four carbides and nitrides that we checked for their high values were 4 to 9 times too high."}, "notes": ["The conductivity is a mean over directions, for the perfect lattice as it is at 0 K, whether or not that survives to this temperature.", "The force constants were fitted to the forces in 118 randomly displaced supercells, without the long-range forces of Born charges, which need a gap.", "In r²SCAN the crystal has no gap, or one of under 0.1 eV. Heat that electrons carry, which is most of a good metal's, is left out, and so is their scattering of phonons. In our test, InAs, InSb and black phosphorus, whose calculated gaps are under 0.1 eV, came within 13% of their measured conductivities. Cu, TiC and θ-TaN came within 15% of the lattice's part in published calculations that have that scattering, but W was 4 times as high. Al was about 2 to 3.5 times as high as published even without it. TiN, HfN, TaC and NbC, which were checked for their high values, were 4 to 9 times as high as published lattice parts.", "The strongest bonds set the cubic forces' share, which says little of a loosely held atom.", "The carriers' medians are weighted by the heat that each mode carries, and that of the free path needn't be the product of the other two. These medians follow whichever modes still carry the heat, so more scattering can raise them.", "Branches are counted from the lowest at each wavevector.", "The phonons' mesh has 450 wavevectors, and a listed mode's share of the heat is that of all its equivalent wavevectors together. The modes nearest Γ also stand for the longer waves that the mesh misses, so their shares, and those of the lowest frequencies, depend on the mesh.", "Tunnelling between branches is in the conductivity, and is left out of the shares of the heat and of the medians.", "The grains' walls are taken to scatter every phonon. The values by axis within one grain have the bulk crystal's tunnelling.", "An element's sites are numbered in the order in which the structure lists them.", "The heat capacity and the diffusivity too are the vibrations' alone.", "The supercells' electrons are smeared by 0.2 eV, which weakens any anomaly that comes from the Fermi surface.", "Wavevectors q are in the reciprocal axes of the conventional cell.", "The values leave out spin–orbit coupling."], "caution": "Some of these results are doubtful; see the notes after them.", "values": {"conductivity_W_per_m_K": 3.2, "conductivity_by_axis_W_per_m_K": {"a": 2.7, "b": 4.0, "c": 3.0}, "isotopically_pure_conductivity_W_per_m_K": 3.3, "conductivity_in_100_nm_grains_W_per_m_K": 2.2, "conductivity_by_axis_within_one_100_nm_grain_W_per_m_K": {"a": 1.7, "b": 2.9, "c": 2.0}, "frequency_below_which_heat_is_carried_in_100_nm_grains_cm-1": {"50%": 49, "90%": 113}, "percent_of_heat_by_the_lowest_three_branches_in_100_nm_grains": 56, "lattice_thermal_diffusivity_mm2_per_s": 1.9, "isochoric_heat_capacity_MJ_per_m3_K": 1.67, "heat_carriers": {"median_free_path_nm": 37, "median_speed_km_per_s": 1.7, "median_lifetime_ps": 19, "percent_of_heat_capacity_that_carries_half_the_heat": 1.2}, "frequency_below_which_heat_is_carried_cm-1": {"50%": 36, "90%": 101}, "percent_of_heat_by_frequency_cm-1": {"0 to 20": 19, "20 to 40": 37, "40 to 60": 16, "60 to 80": 10, "80 to 100": 8, "100 to 120": 5, "120 to 140": 3, "over 140": 2}, "percent_of_heat_by_branch": {"1": 24, "2": 21, "3": 24, "4": 4, "5": 3, "6": 3, "7 to 36": 21}, "modes_that_carry_the_most_heat": [{"branch": 3, "at": "q = (0, 1/15, 0)", "equivalent_wavevectors": 2, "frequency_cm-1": 20, "speed_km_per_s": 3.2, "lifetime_ps": 95, "percent_of_heat": 3.1}, {"branch": 3, "at": "q = (0, 0, 1/5)", "equivalent_wavevectors": 2, "frequency_cm-1": 23, "speed_km_per_s": 3.4, "lifetime_ps": 58, "percent_of_heat": 2.5}, {"branch": 3, "at": "q = (1/3, 0, 0)", "equivalent_wavevectors": 2, "frequency_cm-1": 27, "speed_km_per_s": 3.5, "lifetime_ps": 47, "percent_of_heat": 2.5}, {"branch": 3, "at": "q = (1/3, 1/15, 0)", "equivalent_wavevectors": 4, "frequency_cm-1": 34, "speed_km_per_s": 3.2, "lifetime_ps": 32, "percent_of_heat": 2.2}, {"branch": 3, "at": "q = (0, 1/15, 1/5)", "equivalent_wavevectors": 4, "frequency_cm-1": 33, "speed_km_per_s": 3.2, "lifetime_ps": 32, "percent_of_heat": 2.0}, {"branch": 1, "at": "q = (0, 1/15, 1/5)", "equivalent_wavevectors": 4, "frequency_cm-1": 15, "speed_km_per_s": 1.7, "lifetime_ps": 100, "percent_of_heat": 1.9}, {"branch": 3, "at": "q = (1/3, 0, 1/5)", "equivalent_wavevectors": 2, "frequency_cm-1": 31, "speed_km_per_s": 2.9, "lifetime_ps": 53, "percent_of_heat": 1.5}, {"branch": 1, "at": "q = (1/3, 1/15, 0)", "equivalent_wavevectors": 4, "frequency_cm-1": 16, "speed_km_per_s": 1.8, "lifetime_ps": 70, "percent_of_heat": 1.4}], "heat_capacity_weighted_anharmonic_linewidth_percent_of_frequency": 0.74, "cubic_forces_at_classical_thermal_displacements_percent_of_harmonic": 16, "four_phonon_percent_of_heat_carrying_phonons_scattering": 3, "tunnelling_percent_of_conductivity": 3}, "structure": {"cell": {"a": 15.245, "b": 3.751, "c": 10.094, "beta": 90.5}, "sites": [["Hf", "4i", 0.0882, 0, 0.4239], ["Hf", "4i", 0.2209, 0, 0.1267], ["Hf", "4i", 0.2502, 0, 0.6164], ["Hf", "4i", 0.4106, 0, 0.3425], ["Te", "4i", 0.1339, 0, 0.8699], ["Te", "4i", 0.4169, 0, 0.8007]], "relaxed_in": "r²SCAN", "starting_structure": "a calculated one from the Materials Project"}, "ground_state": {"method": "r²SCAN", "program": "dft", "energy_above_hull_meV_per_atom": 18, "magnetic_order": "none"}, "notes_on_the_results": {"notes": ["Its phonons live so long that scattering by electrons, which is left out, may well dominate. So the conductivity may be several times too high, and fall too fast with temperature.", "The conductivity would be 3% higher without four-phonon scattering, and 1% lower in the relaxation-time approximation.", "Our own correction for the longest sound waves, which phono3py's mesh samples poorly, gives 13% of the conductivity.", "Tunnelling isn't calculated again for the mean values without four-phonon scattering, with one isotope of each element and in grains, but is held at 0.11 W/(m K).", "By the fitted force constants, the lowest optical mode at Γ is 44 cm⁻¹, with 58% of its kinetic energy on Hf (19% on Hf4 and 16% on Hf2) and 42% on Te (22% on Te1 and 20% on Te2); and the lowest mode of the waves that double the cell, at q = (0, 0, 1/2), is 27 cm⁻¹, moving the atoms mostly along a, with 80% of its kinetic energy on Hf (25% on Hf3 and 24% on Hf1) and 20% on Te (11% on Te2). Under 40 cm⁻¹ the fit can be off by tens of cm⁻¹, and can hide a weak instability.", "A separate calculation of its harmonic spectrum, by frozen waves, found no imaginary mode at its own wavevectors.", "The remaining notes are on the crystal's structure and ground state.", "Learned potentials relaxed some other structures of this formula and put them higher, and DFT didn't calculate them, so one may still be lower."]}, "run_times": {"this_property": ["Drawing of randomly displaced supercells: 1 s on 4 vCPUs (AMD EPYC).", "r²SCAN single point, 122 runs: from 37 s (36 atoms, 3×3×3 k-mesh) to 4.8 min (60 atoms, 40 k-points) on 16 vCPUs (AMD EPYC), summing to 2.9 h.", "phono3py and FourPhonon, phonon Boltzmann transport with three-phonon scattering and randomly sampled four-phonon processes, after a fit of force constants to given forces (12 atoms, 450 three-phonon q-points): 3.6 min on 16 vCPUs (Intel Xeon).", "Together these used 47 vCPU-hours."]}}